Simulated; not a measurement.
{"formula": "Fe5Co3", "space_group": "Imm2", "property": "magnetic ground state among collinear orders", "method": {"name": "r²SCAN", "program": "dft", "known_error": "On metals of V to Ni other than oxides and halides in our tests, it told rightly whether a magnet has a net moment or is an antiferromagnet in 82 of 96, made strong magnets' net moments 14% too large on average, and gave moments to 13 of 22 that have no magnetic order. Its competing phases and elements may have used any of our builds. Put on one zero, their energies agreed within 0.13 meV per atom in nine of ten, but about one magnetic run in fifty ended in another state."}, "notes": ["The moments are spins alone, and a site's is that within a sphere whose radius is about 0.4 of its atom's shortest bond.", "A label such as Fe1 counts that element's sites, in the structure's order.", "Moments that are too large can reverse the polarisation's sign, as they do in iron.", "r²SCAN puts the magnetic metals Cr, Fe and Co too low in energy beside many of their compounds, so one that has been made can seem unstable, most of all where that element is among its competing phases.", "In our tests r²SCAN made most magnetic metals' net moments too large, a few by over half. A weak moment can be several times too large, and even a large one may not be real."], "caution": "Some of these results are doubtful; see the notes after them.", "structure": {"cell": {"a": 2.834, "b": 4.011, "c": 16.09}, "sites": [["Fe", "2a", 0, 0, 0], ["Fe", "2a", 0, 0, 0.2487], ["Fe", "2a", 0, 0, 0.5002], ["Fe", "2b", 0, 0.5, 0.1262], ["Fe", "2b", 0, 0.5, 0.8758], ["Co", "2a", 0, 0, 0.7508], ["Co", "2b", 0, 0.5, 0.3744], ["Co", "2b", 0, 0.5, 0.6253]], "relaxed_in": "r²SCAN", "starting_structure": "a calculated one from the Alexandria database"}, "values": {"magnetic_order": "ferromagnetic", "kind_of_order_is_decided_in_this_method": true, "net_moment_μB_per_formula_unit": 19.27, "magnetisation_T": 2.46, "site_moments_μB": {"Fe1": 2.89, "Fe2": 2.97, "Fe3": 2.7, "Fe4": 2.97, "Fe5": 2.88, "Co1": 1.98, "Co2": 1.99, "Co3": 1.93}, "spin_polarisation_at_fermi_level_percent": -29, "list_of_orders": [{"order": "parallel spins", "energy_meV_per_magnetic_atom": 0}, {"order": "spins opposed in none of the Co3–Fe2 pairs at 2.44 Å, all of the Co1–Co2 pairs at 2.44 Å, none of the Fe3–Fe5 pairs at 2.45 Å, none of the Co2–Fe5 pairs at 2.46 Å and none of the Co3–Fe1 pairs at 2.46 Å", "energy_meV_per_magnetic_atom": 113}, {"order": "spins opposed in none of the Co3–Fe2 pairs at 2.44 Å, none of the Co1–Co2 pairs at 2.44 Å, none of the Fe3–Fe5 pairs at 2.45 Å, none of the Co2–Fe5 pairs at 2.46 Å and all of the Co3–Fe1 pairs at 2.46 Å", "energy_meV_per_magnetic_atom": 127}, {"order": "spins opposed in all of the Co3–Fe2 pairs at 2.44 Å, none of the Co1–Co2 pairs at 2.44 Å, none of the Fe3–Fe5 pairs at 2.45 Å, none of the Co2–Fe5 pairs at 2.46 Å and none of the Co3–Fe1 pairs at 2.46 Å", "energy_meV_per_magnetic_atom": 144}]}, "ground_state": {"method": "r²SCAN", "program": "dft", "energy_above_hull_meV_per_atom": 29}, "notes_on_the_results": {"notes": ["By their coarse meshes of k-points, the list's energies can be several meV off.", "The polarisation is averaged over about 0.1 eV, and is negative since it favours the minority spin.", "Another structure of this formula, one from the Materials Project in space group Im-3m, lies 29 meV per atom below the crystal.", "This is the lowest state found from 51 collinear starts. The list's distances and energies, per Fe or Co atom, are from rougher runs with fewer k-points, on the structure relaxed from parallel spins. With the two compared states relaxed and with the full k-points, the best other state lies 108 meV per Fe or Co atom higher. The list leaves out further states, from +132 up."]}}